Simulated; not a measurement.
{"material": "amorphous Hf₀.₆Ta₀.₄O₂.₂ on 4H-SiC", "family": "amorphous insulators on GaN and silicon carbide", "design": {"channel": "4H-SiC", "host": "Hf", "guest": "Ta", "share": 0.4, "nitrogen": 0}, "what": "one periodic stack of amorphous Hf₀.₆Ta₀.₄O₂.₂ and 4H-SiC(0001), with two interfaces", "formula": "Hf18Ta12C120H24O78Si120", "method": "Quenched from the melt with the learned potential PET-MAD, and partly relaxed in r²SCAN with the channel's inner planes held. The barriers use this stack's line-up, HSE06 edges for the channel, and dielectric-dependent PBE0 edges for the vibrating glass. The channel is two mirrored halves, whose backs are capped with hydrogen and face each other across a gap.", "check_against_measurements": {"summary": "Barriers for holes were compared with 18 photoemission values from three groups, mostly of simple oxides on GaN. A change of insulator within one group's values was 0.63 eV off, against 1.03 eV for predicting no change, but among the metal oxides alone it was hardly better than predicting no change. Barriers for electrons failed the same check (1.6 eV off, no better than no change), and oxynitrides, the interface's own dipole and the other properties are unchecked.", "properties": {"barrier for holes": {"bar": "missed, with an error in a change of 0.63 eV, where 0.5 was allowed and predicting no change gives 1.03", "least_change_taken_as_resolved": "0.65 eV"}}, "failed": {"barrier for electrons": "an error in a change of 1.63 eV, against a bar of 0.50 and 1.60 for predicting no change"}}, "known_limit": "Against 12 measured cases on GaN and SiC, ten of this method's conduction edges were within about 0.8 eV, as often high as low. MgO's was about 3 eV too low, and that of an oxide of Al and Ti 1.5 eV too high. So a change in the barrier for electrons between insulators was no better than predicting none.", "caveats": ["By our own rule, a cell is partly crystallised if its cations' strongest Bragg peak is over half a perfect crystal's. Glassy ones have 0.15 to 0.4 of it, and some lie between.", "The hybrid's gaps of these glasses can miss those of real films by about 2 eV either way. Silica's is 9.9 eV against a measured 8.9 (Afanas'ev and Stesmans, 2000), and MgO's barriers on GaN are 2.3 eV for holes and 0.1 for electrons, against a measured 1.2 and 2.8 (Supardan and colleagues, 2019)."], "against_photoemission": "This very pair wasn't compared. In the check's HfO₂ on 4H-SiC, the insulator's conduction edge over the channel's valence edge is 0.23 eV above one group's measured value, and the barrier for holes is 0.57 eV above one group's measured value. This design may miss by another amount.", "quench_ps": 13.8, "partly_crystallised": false, "strongest_bragg_peak_of_the_cations": 0.357, "barriers_ev": {"electrons": 0.708, "holes": 2.065}, "r2scan_gap_at_one_k_point_ev": 2.866, "largest_force_left_ev_angstrom": 0.109, "structure_from_learned_potential": {"lattice_angstrom": [[9.228, 5.328, 0.0], [-9.228, 5.328, 0.0], [0.0, 0.0, 43.763]], "sites_fractional": [["Si", 0.9965, 0.5015, 0.6261], ["Si", 0.163, 0.8404, 0.6272], ["Si", 0.9931, 0.0031, 0.628], ["Si", 0.1678, 0.3387, 0.629], ["Si", 0.3315, 0.6684, 0.6265], ["Si", 0.3319, 0.1693, 0.6258], ["Si", 0.4953, 0.5037, 0.6265], ["Si", 0.6628, 0.8358, 0.6263], ["Si", 0.494, 0.0008, 0.6262], ["Si", 0.664, 0.3441, 0.6274], ["Si", 0.8355, 0.6725, 0.6252], ["Si", 0.8299, 0.1681, 0.6245], ["C", 0.1639, 0.6705, 0.6134], ["C", 0.3302, 0.002, 0.6114], ["C", 0.1627, 0.1691, 0.6138], ["C", 0.3303, 0.5022, 0.6119], ["C", 0.497, 0.8357, 0.6115], ["C", 0.4966, 0.3376, 0.6119], ["C", 0.6652, 0.6685, 0.6124], ["C", 0.8298, 0.0012, 0.6114], ["C", 0.6625, 0.1719, 0.6133], ["C", 0.8331, 0.5041, 0.6116], ["C", 0.9984, 0.8397, 0.6119], ["C", 0.0001, 0.3362, 0.6127], ["Si", 0.1662, 0.6675, 0.5693], ["Si", 0.3326, 1.0, 0.5686], ["Si", 0.1656, 0.1671, 0.5696], ["Si", 0.3327, 0.5, 0.5689], ["Si", 0.4994, 0.8337, 0.5687], ["Si", 0.4994, 0.3342, 0.5688], ["Si", 0.6662, 0.6668, 0.5689], ["Si", 0.8329, 0.9997, 0.5686], ["Si", 0.6654, 0.1677, 0.5692], ["Si", 0.8333, 0.5006, 0.5686], ["Si", 1.0, 0.8349, 0.5688], ["Si", 0.0008, 0.3341, 0.569], ["C", 0.1667, 0.5, 0.5544], ["C", 0.3333, 0.8333, 0.5544], ["C", 0.1667, 1.0, 0.5544], ["C", 0.3333, 0.3333, 0.5544], ["C", 0.5, 0.6667, 0.5544], ["C", 0.5, 0.1667, 0.5544], ["C", 0.6667, 0.5, 0.5544], ["C", 0.8333, 0.8333, 0.5544], ["C", 0.6667, 1.0, 0.5544], ["C", 0.8333, 0.3333, 0.5544], ["C", 0.0, 0.6667, 0.5544], ["C", 0.0, 0.1667, 0.5544], ["Si", 0.1667, 0.5, 0.5111], ["Si", 0.3333, 0.8333, 0.5111], ["Si", 0.1667, 1.0, 0.5111], ["Si", 0.3333, 0.3333, 0.5111], ["Si", 0.5, 0.6667, 0.5111], ["Si", 0.5, 0.1667, 0.5111], ["Si", 0.6667, 0.5, 0.5111], ["Si", 0.8333, 0.8333, 0.5111], ["Si", 0.6667, 1.0, 0.5111], ["Si", 0.8333, 0.3333, 0.5111], ["Si", 0.0, 0.6667, 0.5111], ["Si", 0.0, 0.1667, 0.5111], ["C", 0.1667, 0.6667, 0.4967], ["C", 0.3333, 0.0, 0.4967], ["C", 0.1667, 0.1667, 0.4967], ["C", 0.3333, 0.5, 0.4967], ["C", 0.5, 0.8333, 0.4967], ["C", 0.5, 0.3333, 0.4967], ["C", 0.6667, 0.6667, 0.4967], ["C", 0.8333, 0.0, 0.4967], ["C", 0.6667, 0.1667, 0.4967], ["C", 0.8333, 0.5, 0.4967], ["C", 0.0, 0.8333, 0.4967], ["C", 0.0, 0.3333, 0.4967], ["Si", 0.1667, 0.6667, 0.4536], ["Si", 0.3333, 0.0, 0.4536], ["Si", 0.1667, 0.1667, 0.4536], ["Si", 0.3333, 0.5, 0.4536], ["Si", 0.5, 0.8333, 0.4536], ["Si", 0.5, 0.3333, 0.4536], ["Si", 0.6667, 0.6667, 0.4536], ["Si", 0.8333, 0.0, 0.4536], ["Si", 0.6667, 0.1667, 0.4536], ["Si", 0.8333, 0.5, 0.4536], ["Si", 0.0, 0.8333, 0.4536], ["Si", 0.0, 0.3333, 0.4536], ["C", 1.0, 0.5, 0.4393], ["C", 0.1667, 0.8333, 0.4393], ["C", 0.0, 0.0, 0.4393], ["C", 0.1667, 0.3333, 0.4393], ["C", 0.3333, 0.6667, 0.4393], ["C", 0.3333, 0.1667, 0.4393], ["C", 0.5, 0.5, 0.4393], ["C", 0.6667, 0.8333, 0.4393], ["C", 0.5, 1.0, 0.4393], ["C", 0.6667, 0.3333, 0.4393], ["C", 0.8333, 0.6667, 0.4393], ["C", 0.8333, 0.1667, 0.4393], ["Si", 1.0, 0.5, 0.3961], ["Si", 0.1667, 0.8333, 0.3961], ["Si", 0.0, 0.0, 0.3961], ["Si", 0.1667, 0.3333, 0.3961], ["Si", 0.3333, 0.6667, 0.3961], ["Si", 0.3333, 0.1667, 0.3961], ["Si", 0.5, 0.5, 0.3961], ["Si", 0.6667, 0.8333, 0.3961], ["Si", 0.5, 1.0, 0.3961], ["Si", 0.6667, 0.3333, 0.3961], ["Si", 0.8333, 0.6667, 0.3961], ["Si", 0.8333, 0.1667, 0.3961], ["C", 0.1667, 0.6667, 0.3816], ["C", 0.3333, 0.0, 0.3816], ["C", 0.1667, 0.1667, 0.3816], ["C", 0.3333, 0.5, 0.3816], ["C", 0.5, 0.8333, 0.3816], ["C", 0.5, 0.3333, 0.3816], ["C", 0.6667, 0.6667, 0.3816], ["C", 0.8333, 0.0, 0.3816], ["C", 0.6667, 0.1667, 0.3816], ["C", 0.8333, 0.5, 0.3816], ["C", 0.0, 0.8333, 0.3816], ["C", 0.0, 0.3333, 0.3816], ["H", 0.1667, 0.6667, 0.3572], ["H", 0.3333, 0.0, 0.3572], ["H", 0.1667, 0.1667, 0.3572], ["H", 0.3333, 0.5, 0.3572], ["H", 0.5, 0.8333, 0.3572], ["H", 0.5, 0.3333, 0.3572], ["H", 0.6667, 0.6667, 0.3572], ["H", 0.8333, 0.0, 0.3572], ["H", 0.6667, 0.1667, 0.3572], ["H", 0.8333, 0.5, 0.3572], ["H", 0.0, 0.8333, 0.3572], ["H", 0.0, 0.3333, 0.3572], ["Si", 0.9985, 0.4978, 0.998], ["Si", 0.174, 0.8385, 0.9996], ["Si", 0.004, 0.0021, 0.0009], ["Si", 0.1664, 0.3327, 0.0025], ["Si", 0.329, 0.6592, 0.9986], ["Si", 0.338, 0.1682, 0.9993], ["Si", 0.5008, 0.4994, 0.0002], ["Si", 0.6725, 0.8335, 0.999], ["Si", 0.5039, 0.9989, 0.999], ["Si", 0.67, 0.334, 0.0005], ["Si", 0.839, 0.6732, 0.9986], ["Si", 0.8333, 0.1691, 0.9993], ["C", 0.1656, 0.6657, 0.0127], ["C", 0.3393, 0.0029, 0.0141], ["C", 0.1713, 0.1676, 0.0145], ["C", 0.3349, 0.4996, 0.015], ["C", 0.5003, 0.8289, 0.0123], ["C", 0.5028, 0.3338, 0.014], ["C", 0.6698, 0.6673, 0.0134], ["C", 0.835, 0.0023, 0.014], ["C", 0.6673, 0.1664, 0.0145], ["C", 0.8363, 0.5036, 0.0129], ["C", 0.005, 0.835, 0.0144], ["C", 0.9983, 0.3341, 0.0145], ["Si", 0.1661, 0.6662, 0.0568], ["Si", 0.3346, 0.0008, 0.0573], ["Si", 0.1677, 0.1665, 0.0577], ["Si", 0.3339, 0.5005, 0.0578], ["Si", 0.4999, 0.8322, 0.0567], ["Si", 0.5002, 0.333, 0.0574], ["Si", 0.6674, 0.6671, 0.0571], ["Si", 0.8333, 0.0005, 0.0573], ["Si", 0.6665, 0.1664, 0.0575], ["Si", 0.8344, 0.501, 0.057], ["Si", 0.0009, 0.8333, 0.0574], ["Si", 0.9991, 0.3336, 0.0576], ["C", 0.1667, 0.5, 0.0718], ["C", 0.3333, 0.8333, 0.0718], ["C", 0.1667, 1.0, 0.0718], ["C", 0.3333, 0.3333, 0.0718], ["C", 0.5, 0.6667, 0.0718], ["C", 0.5, 0.1667, 0.0718], ["C", 0.6667, 0.5, 0.0718], ["C", 0.8333, 0.8333, 0.0718], ["C", 0.6667, 1.0, 0.0718], ["C", 0.8333, 0.3333, 0.0718], ["C", 0.0, 0.6667, 0.0718], ["C", 0.0, 0.1667, 0.0718], ["Si", 0.1667, 0.5, 0.1151], ["Si", 0.3333, 0.8333, 0.1151], ["Si", 0.1667, 1.0, 0.1151], ["Si", 0.3333, 0.3333, 0.1151], ["Si", 0.5, 0.6667, 0.1151], ["Si", 0.5, 0.1667, 0.1151], ["Si", 0.6667, 0.5, 0.1151], ["Si", 0.8333, 0.8333, 0.1151], ["Si", 0.6667, 1.0, 0.1151], ["Si", 0.8333, 0.3333, 0.1151], ["Si", 0.0, 0.6667, 0.1151], ["Si", 0.0, 0.1667, 0.1151], ["C", 0.1667, 0.6667, 0.1295], ["C", 0.3333, 0.0, 0.1295], ["C", 0.1667, 0.1667, 0.1295], ["C", 0.3333, 0.5, 0.1295], ["C", 0.5, 0.8333, 0.1295], ["C", 0.5, 0.3333, 0.1295], ["C", 0.6667, 0.6667, 0.1295], ["C", 0.8333, 0.0, 0.1295], ["C", 0.6667, 0.1667, 0.1295], ["C", 0.8333, 0.5, 0.1295], ["C", 0.0, 0.8333, 0.1295], ["C", 0.0, 0.3333, 0.1295], ["Si", 0.1667, 0.6667, 0.1726], ["Si", 0.3333, 0.0, 0.1726], ["Si", 0.1667, 0.1667, 0.1726], ["Si", 0.3333, 0.5, 0.1726], ["Si", 0.5, 0.8333, 0.1726], ["Si", 0.5, 0.3333, 0.1726], ["Si", 0.6667, 0.6667, 0.1726], ["Si", 0.8333, 0.0, 0.1726], ["Si", 0.6667, 0.1667, 0.1726], ["Si", 0.8333, 0.5, 0.1726], ["Si", 0.0, 0.8333, 0.1726], ["Si", 0.0, 0.3333, 0.1726], ["C", 1.0, 0.5, 0.1869], ["C", 0.1667, 0.8333, 0.1869], ["C", 0.0, 0.0, 0.1869], ["C", 0.1667, 0.3333, 0.1869], ["C", 0.3333, 0.6667, 0.1869], ["C", 0.3333, 0.1667, 0.1869], ["C", 0.5, 0.5, 0.1869], ["C", 0.6667, 0.8333, 0.1869], ["C", 0.5, 1.0, 0.1869], ["C", 0.6667, 0.3333, 0.1869], ["C", 0.8333, 0.6667, 0.1869], ["C", 0.8333, 0.1667, 0.1869], ["Si", 1.0, 0.5, 0.2301], ["Si", 0.1667, 0.8333, 0.2301], ["Si", 0.0, 0.0, 0.2301], ["Si", 0.1667, 0.3333, 0.2301], ["Si", 0.3333, 0.6667, 0.2301], ["Si", 0.3333, 0.1667, 0.2301], ["Si", 0.5, 0.5, 0.2301], ["Si", 0.6667, 0.8333, 0.2301], ["Si", 0.5, 1.0, 0.2301], ["Si", 0.6667, 0.3333, 0.2301], ["Si", 0.8333, 0.6667, 0.2301], ["Si", 0.8333, 0.1667, 0.2301], ["C", 0.1667, 0.6667, 0.2445], ["C", 0.3333, 0.0, 0.2445], ["C", 0.1667, 0.1667, 0.2445], ["C", 0.3333, 0.5, 0.2445], ["C", 0.5, 0.8333, 0.2445], ["C", 0.5, 0.3333, 0.2445], ["C", 0.6667, 0.6667, 0.2445], ["C", 0.8333, 0.0, 0.2445], ["C", 0.6667, 0.1667, 0.2445], ["C", 0.8333, 0.5, 0.2445], ["C", 0.0, 0.8333, 0.2445], ["C", 0.0, 0.3333, 0.2445], ["H", 0.1667, 0.6667, 0.269], ["H", 0.3333, 0.0, 0.269], ["H", 0.1667, 0.1667, 0.269], ["H", 0.3333, 0.5, 0.269], ["H", 0.5, 0.8333, 0.269], ["H", 0.5, 0.3333, 0.269], ["H", 0.6667, 0.6667, 0.269], ["H", 0.8333, 0.0, 0.269], ["H", 0.6667, 0.1667, 0.269], ["H", 0.8333, 0.5, 0.269], ["H", 0.0, 0.8333, 0.269], ["H", 0.0, 0.3333, 0.269], ["Hf", 0.5809, 0.3404, 0.7474], ["O", 0.8469, 0.6832, 0.6633], ["O", 0.8422, 0.2706, 0.8404], ["O", 0.1552, 0.8606, 0.6644], ["O", 0.1728, 0.9946, 0.7148], ["Hf", 0.3159, 0.4593, 0.703], ["O", 0.7097, 0.9832, 0.7792], ["O", 0.8509, 0.6985, 0.9611], ["O", 0.1007, 0.3531, 0.8598], ["Ta", 0.8073, 0.8621, 0.7589], ["O", 0.9715, 0.3376, 0.9095], ["O", 0.3768, 0.2429, 0.7718], ["O", 0.3442, 0.8645, 0.7143], ["O", 0.6857, 0.1627, 0.9071], ["Ta", 0.9588, 0.4823, 0.7062], ["O", 0.3767, 0.9561, 0.904], ["O", 0.8918, 0.7609, 0.7707], ["O", 0.946, 0.0016, 0.7904], ["O", 0.5004, 0.4447, 0.7204], ["O", 0.8085, 0.7277, 0.898], ["O", 0.9299, 0.0013, 0.726], ["O", 0.0315, 0.6827, 0.717], ["O", 0.669, 0.3821, 0.6635], ["Hf", 0.4912, 0.8217, 0.6917], ["O", 0.2801, 0.0251, 0.8243], ["O", 0.8193, 0.1723, 0.9616], ["O", 0.8723, 0.0156, 0.9139], ["O", 0.9847, 0.4928, 0.6643], ["Ta", 0.9777, 0.4369, 0.8621], ["Hf", 0.0597, 0.9988, 0.8281], ["Ta", 0.3383, 0.0317, 0.6936], ["Ta", 0.1573, 0.4662, 0.9353], ["O", 0.2958, 0.6239, 0.9617], ["Hf", 0.8548, 0.1306, 0.8119], ["O", 0.8383, 0.5, 0.8421], ["Ta", 0.5429, 0.839, 0.8038], ["O", 0.1491, 0.0905, 0.8699], ["O", 0.1816, 0.352, 0.6663], ["Hf", 0.5517, 0.5443, 0.8091], ["O", 0.776, 0.7351, 0.7171], ["Hf", 0.0411, 0.1856, 0.887], ["O", 0.4727, 0.9852, 0.6639], ["Hf", 0.9838, 0.8497, 0.6965], ["O", 0.5072, 0.5528, 0.8949], ["O", 0.7658, 0.4495, 0.7201], ["Hf", 0.4412, 0.3865, 0.9243], ["O", 0.3407, 0.1626, 0.6628], ["Hf", 0.2217, 0.7115, 0.7466], ["O", 0.6176, 0.7266, 0.7785], ["Hf", 0.5376, 0.0121, 0.8693], ["Ta", 0.393, 0.0774, 0.7848], ["O", 0.3626, 0.1909, 0.9031], ["O", 0.3454, 0.7269, 0.7848], ["O", 0.4798, 0.1695, 0.7177], ["O", 0.2249, 0.3401, 0.9133], ["Hf", 0.3632, 0.206, 0.8553], ["Ta", 0.2071, 0.3027, 0.7784], ["O", 0.6857, 0.3382, 0.9631], ["Ta", 0.8963, 0.8546, 0.9315], ["O", 0.6572, 0.9736, 0.8367], ["O", 0.4175, 0.6606, 0.7213], ["Hf", 0.722, 0.5485, 0.8731], ["Ta", 0.8542, 0.0996, 0.7003], ["O", 0.8871, 0.5023, 0.8959], ["O", 0.5877, 0.1859, 0.7727], ["O", 0.1563, 0.3361, 0.9658], ["O", 0.5673, 0.8624, 0.8986], ["O", 0.4926, 0.4907, 0.9632], ["O", 0.2041, 0.8646, 0.9626], ["O", 0.3519, 0.4792, 0.7893], ["O", 0.5069, 0.4138, 0.846], ["O", 0.0264, 0.2854, 0.7876], ["O", 0.5271, 0.1747, 0.8537], ["O", 0.3719, 0.817, 0.8534], ["O", 0.6757, 0.4853, 0.7832], ["O", 0.8975, 0.2758, 0.7171], ["O", 0.243, 0.5959, 0.9019], ["O", 0.1397, 0.5187, 0.7224], ["O", 0.8306, 0.1594, 0.6616], ["O", 0.2107, 0.2076, 0.8167], ["O", 0.6388, 0.4001, 0.9104], ["Hf", 0.8834, 0.618, 0.8032], ["O", 0.6719, 0.985, 0.7144], ["O", 0.4968, 0.6803, 0.8334], ["Ta", 0.2765, 0.0058, 0.9299], ["O", 0.1178, 0.5967, 0.8412], ["O", 0.4941, 0.5122, 0.6646], ["O", 0.9283, 0.0658, 0.8473], ["O", 0.7427, 0.6653, 0.8316], ["Hf", 0.2241, 0.7825, 0.8175], ["Hf", 0.6762, 0.9956, 0.9353], ["O", 0.6954, 0.8457, 0.9609], ["O", 0.0663, 0.6378, 0.7823], ["O", 0.9899, 0.4774, 0.9588], ["Hf", 0.4268, 0.6772, 0.8785], ["O", 0.653, 0.8374, 0.6633], ["O", 0.0393, 0.7991, 0.8262], ["O", 0.2108, 0.3119, 0.7349], ["O", 0.0044, 0.9959, 0.9643], ["O", 0.3391, 0.6661, 0.6636], ["O", 0.5184, 0.9955, 0.9617], ["Hf", 0.6687, 0.5401, 0.6907], ["O", 0.4578, 0.963, 0.8063], ["Ta", 0.7881, 0.3491, 0.9268], ["O", 0.9718, 0.9955, 0.6661], ["O", 0.084, 0.9152, 0.9153], ["O", 0.2492, 0.907, 0.7679], ["O", 0.3456, 0.1697, 0.961]]}, "structure_after_r2scan": {"lattice_angstrom": [[9.228, 5.328, 0.0], [-9.228, 5.328, 0.0], [0.0, 0.0, 43.763]], "sites_fractional": [["Si", 0.9964, 0.4992, 0.6259], ["Si", 0.163, 0.8378, 0.6269], ["Si", 0.9937, 0.0011, 0.6279], ["Si", 0.1683, 0.3365, 0.6289], ["Si", 0.3319, 0.6663, 0.6265], ["Si", 0.3321, 0.1671, 0.6258], ["Si", 0.4959, 0.502, 0.6264], ["Si", 0.6637, 0.8344, 0.6261], ["Si", 0.4946, 0.9986, 0.6259], ["Si", 0.6642, 0.3414, 0.627], ["Si", 0.8354, 0.6704, 0.6252], ["Si", 0.8303, 0.1661, 0.6248], ["C", 0.1642, 0.6686, 0.6135], ["C", 0.3305, 0.0002, 0.6113], ["C", 0.1633, 0.1673, 0.6138], ["C", 0.3308, 0.5005, 0.612], ["C", 0.4974, 0.8339, 0.6115], ["C", 0.4965, 0.3356, 0.6119], ["C", 0.6656, 0.6672, 0.6124], ["C", 0.8304, 1.0, 0.6114], ["C", 0.6631, 0.1699, 0.6133], ["C", 0.8333, 0.5025, 0.6115], ["C", 0.9984, 0.8377, 0.6119], ["C", 0.0001, 0.3342, 0.6128], ["Si", 0.1663, 0.6672, 0.5693], ["Si", 0.3326, 0.9996, 0.5686], ["Si", 0.1657, 0.1667, 0.5696], ["Si", 0.3327, 0.4996, 0.5689], ["Si", 0.4995, 0.8333, 0.5687], ["Si", 0.4993, 0.3338, 0.5688], ["Si", 0.6663, 0.6665, 0.5689], ["Si", 0.833, 0.9995, 0.5686], ["Si", 0.6656, 0.1673, 0.5692], ["Si", 0.8333, 0.5003, 0.5686], ["Si", 0.9999, 0.8345, 0.5688], ["Si", 0.0008, 0.3336, 0.5691], ["C", 0.1667, 0.5, 0.5544], ["C", 0.3333, 0.8333, 0.5544], ["C", 0.1667, 1.0, 0.5544], ["C", 0.3333, 0.3333, 0.5544], ["C", 0.5, 0.6667, 0.5544], ["C", 0.5, 0.1667, 0.5544], ["C", 0.6667, 0.5, 0.5544], ["C", 0.8333, 0.8333, 0.5544], ["C", 0.6667, 1.0, 0.5544], ["C", 0.8333, 0.3333, 0.5544], ["C", 0.0, 0.6667, 0.5544], ["C", 0.0, 0.1667, 0.5544], ["Si", 0.1667, 0.5, 0.5111], ["Si", 0.3333, 0.8333, 0.5111], ["Si", 0.1667, 1.0, 0.5111], ["Si", 0.3333, 0.3333, 0.5111], ["Si", 0.5, 0.6667, 0.5111], ["Si", 0.5, 0.1667, 0.5111], ["Si", 0.6667, 0.5, 0.5111], ["Si", 0.8333, 0.8333, 0.5111], ["Si", 0.6667, 1.0, 0.5111], ["Si", 0.8333, 0.3333, 0.5111], ["Si", 0.0, 0.6667, 0.5111], ["Si", 0.0, 0.1667, 0.5111], ["C", 0.1667, 0.6667, 0.4967], ["C", 0.3333, 0.0, 0.4967], ["C", 0.1667, 0.1667, 0.4967], ["C", 0.3333, 0.5, 0.4967], ["C", 0.5, 0.8333, 0.4967], ["C", 0.5, 0.3333, 0.4967], ["C", 0.6667, 0.6667, 0.4967], ["C", 0.8333, 0.0, 0.4967], ["C", 0.6667, 0.1667, 0.4967], ["C", 0.8333, 0.5, 0.4967], ["C", 0.0, 0.8333, 0.4967], ["C", 0.0, 0.3333, 0.4967], ["Si", 0.1667, 0.6667, 0.4536], ["Si", 0.3333, 0.0, 0.4536], ["Si", 0.1667, 0.1667, 0.4536], ["Si", 0.3333, 0.5, 0.4536], ["Si", 0.5, 0.8333, 0.4536], ["Si", 0.5, 0.3333, 0.4536], ["Si", 0.6667, 0.6667, 0.4536], ["Si", 0.8333, 0.0, 0.4536], ["Si", 0.6667, 0.1667, 0.4536], ["Si", 0.8333, 0.5, 0.4536], ["Si", 0.0, 0.8333, 0.4536], ["Si", 0.0, 0.3333, 0.4536], ["C", 1.0, 0.5, 0.4393], ["C", 0.1667, 0.8333, 0.4393], ["C", 0.0, 0.0, 0.4393], ["C", 0.1667, 0.3333, 0.4393], ["C", 0.3333, 0.6667, 0.4393], ["C", 0.3333, 0.1667, 0.4393], ["C", 0.5, 0.5, 0.4393], ["C", 0.6667, 0.8333, 0.4393], ["C", 0.5, 1.0, 0.4393], ["C", 0.6667, 0.3333, 0.4393], ["C", 0.8333, 0.6667, 0.4393], ["C", 0.8333, 0.1667, 0.4393], ["Si", 1.0, 0.5, 0.3961], ["Si", 0.1667, 0.8333, 0.3961], ["Si", 0.0, 0.0, 0.3961], ["Si", 0.1667, 0.3333, 0.3961], ["Si", 0.3333, 0.6667, 0.3961], ["Si", 0.3333, 0.1667, 0.3961], ["Si", 0.5, 0.5, 0.3961], ["Si", 0.6667, 0.8333, 0.3961], ["Si", 0.5, 1.0, 0.3961], ["Si", 0.6667, 0.3333, 0.3961], ["Si", 0.8333, 0.6667, 0.3961], ["Si", 0.8333, 0.1667, 0.3961], ["C", 0.1667, 0.6667, 0.3816], ["C", 0.3333, 0.0, 0.3816], ["C", 0.1667, 0.1667, 0.3816], ["C", 0.3333, 0.5, 0.3816], ["C", 0.5, 0.8333, 0.3816], ["C", 0.5, 0.3333, 0.3816], ["C", 0.6667, 0.6667, 0.3816], ["C", 0.8333, 0.0, 0.3816], ["C", 0.6667, 0.1667, 0.3816], ["C", 0.8333, 0.5, 0.3816], ["C", 0.0, 0.8333, 0.3816], ["C", 0.0, 0.3333, 0.3816], ["H", 0.1667, 0.6667, 0.3572], ["H", 0.3333, 0.0, 0.3572], ["H", 0.1667, 0.1667, 0.3572], ["H", 0.3333, 0.5, 0.3572], ["H", 0.5, 0.8333, 0.3572], ["H", 0.5, 0.3333, 0.3572], ["H", 0.6667, 0.6667, 0.3572], ["H", 0.8333, 0.0, 0.3572], ["H", 0.6667, 0.1667, 0.3572], ["H", 0.8333, 0.5, 0.3572], ["H", 0.0, 0.8333, 0.3572], ["H", 0.0, 0.3333, 0.3572], ["Si", 0.9992, 0.495, 0.9981], ["Si", 0.1736, 0.8355, 0.9999], ["Si", 0.0035, 0.9992, 0.0009], ["Si", 0.1665, 0.3295, 0.0026], ["Si", 0.3285, 0.6564, 0.9987], ["Si", 0.3379, 0.1652, 0.9995], ["Si", 0.5005, 0.4964, 0.0001], ["Si", 0.6718, 0.8303, 0.9994], ["Si", 0.5034, 0.9968, 0.999], ["Si", 0.6701, 0.3316, 0.0004], ["Si", 0.8388, 0.6702, 0.999], ["Si", 0.833, 0.1661, 0.9995], ["C", 0.1656, 0.6634, 0.0128], ["C", 0.339, 0.0003, 0.0143], ["C", 0.1708, 0.1647, 0.0146], ["C", 0.3349, 0.4972, 0.015], ["C", 0.4999, 0.8268, 0.0122], ["C", 0.503, 0.3315, 0.014], ["C", 0.6692, 0.6643, 0.0136], ["C", 0.835, 1.0, 0.0141], ["C", 0.6672, 0.1643, 0.0145], ["C", 0.8366, 0.501, 0.0129], ["C", 0.0048, 0.8327, 0.0145], ["C", 0.9987, 0.3314, 0.0145], ["Si", 0.1659, 0.6656, 0.0569], ["Si", 0.3346, 0.0004, 0.0574], ["Si", 0.1677, 0.166, 0.0577], ["Si", 0.3339, 0.5, 0.0577], ["Si", 0.4996, 0.8317, 0.0566], ["Si", 0.5003, 0.3326, 0.0573], ["Si", 0.6671, 0.6663, 0.0571], ["Si", 0.8333, 0.0002, 0.0573], ["Si", 0.6663, 0.1659, 0.0574], ["Si", 0.8345, 0.5006, 0.0569], ["Si", 0.0008, 0.8329, 0.0574], ["Si", 0.9989, 0.333, 0.0576], ["C", 0.1667, 0.5, 0.0718], ["C", 0.3333, 0.8333, 0.0718], ["C", 0.1667, 1.0, 0.0718], ["C", 0.3333, 0.3333, 0.0718], ["C", 0.5, 0.6667, 0.0718], ["C", 0.5, 0.1667, 0.0718], ["C", 0.6667, 0.5, 0.0718], ["C", 0.8333, 0.8333, 0.0718], ["C", 0.6667, 1.0, 0.0718], ["C", 0.8333, 0.3333, 0.0718], ["C", 0.0, 0.6667, 0.0718], ["C", 0.0, 0.1667, 0.0718], ["Si", 0.1667, 0.5, 0.1151], ["Si", 0.3333, 0.8333, 0.1151], ["Si", 0.1667, 1.0, 0.1151], ["Si", 0.3333, 0.3333, 0.1151], ["Si", 0.5, 0.6667, 0.1151], ["Si", 0.5, 0.1667, 0.1151], ["Si", 0.6667, 0.5, 0.1151], ["Si", 0.8333, 0.8333, 0.1151], ["Si", 0.6667, 1.0, 0.1151], ["Si", 0.8333, 0.3333, 0.1151], ["Si", 0.0, 0.6667, 0.1151], ["Si", 0.0, 0.1667, 0.1151], ["C", 0.1667, 0.6667, 0.1295], ["C", 0.3333, 0.0, 0.1295], ["C", 0.1667, 0.1667, 0.1295], ["C", 0.3333, 0.5, 0.1295], ["C", 0.5, 0.8333, 0.1295], ["C", 0.5, 0.3333, 0.1295], ["C", 0.6667, 0.6667, 0.1295], ["C", 0.8333, 0.0, 0.1295], ["C", 0.6667, 0.1667, 0.1295], ["C", 0.8333, 0.5, 0.1295], ["C", 0.0, 0.8333, 0.1295], ["C", 0.0, 0.3333, 0.1295], ["Si", 0.1667, 0.6667, 0.1726], ["Si", 0.3333, 0.0, 0.1726], ["Si", 0.1667, 0.1667, 0.1726], ["Si", 0.3333, 0.5, 0.1726], ["Si", 0.5, 0.8333, 0.1726], ["Si", 0.5, 0.3333, 0.1726], ["Si", 0.6667, 0.6667, 0.1726], ["Si", 0.8333, 0.0, 0.1726], ["Si", 0.6667, 0.1667, 0.1726], ["Si", 0.8333, 0.5, 0.1726], ["Si", 0.0, 0.8333, 0.1726], ["Si", 0.0, 0.3333, 0.1726], ["C", 1.0, 0.5, 0.1869], ["C", 0.1667, 0.8333, 0.1869], ["C", 0.0, 0.0, 0.1869], ["C", 0.1667, 0.3333, 0.1869], ["C", 0.3333, 0.6667, 0.1869], ["C", 0.3333, 0.1667, 0.1869], ["C", 0.5, 0.5, 0.1869], ["C", 0.6667, 0.8333, 0.1869], ["C", 0.5, 1.0, 0.1869], ["C", 0.6667, 0.3333, 0.1869], ["C", 0.8333, 0.6667, 0.1869], ["C", 0.8333, 0.1667, 0.1869], ["Si", 1.0, 0.5, 0.2301], ["Si", 0.1667, 0.8333, 0.2301], ["Si", 0.0, 0.0, 0.2301], ["Si", 0.1667, 0.3333, 0.2301], ["Si", 0.3333, 0.6667, 0.2301], ["Si", 0.3333, 0.1667, 0.2301], ["Si", 0.5, 0.5, 0.2301], ["Si", 0.6667, 0.8333, 0.2301], ["Si", 0.5, 1.0, 0.2301], ["Si", 0.6667, 0.3333, 0.2301], ["Si", 0.8333, 0.6667, 0.2301], ["Si", 0.8333, 0.1667, 0.2301], ["C", 0.1667, 0.6667, 0.2445], ["C", 0.3333, 0.0, 0.2445], ["C", 0.1667, 0.1667, 0.2445], ["C", 0.3333, 0.5, 0.2445], ["C", 0.5, 0.8333, 0.2445], ["C", 0.5, 0.3333, 0.2445], ["C", 0.6667, 0.6667, 0.2445], ["C", 0.8333, 0.0, 0.2445], ["C", 0.6667, 0.1667, 0.2445], ["C", 0.8333, 0.5, 0.2445], ["C", 0.0, 0.8333, 0.2445], ["C", 0.0, 0.3333, 0.2445], ["H", 0.1667, 0.6667, 0.269], ["H", 0.3333, 0.0, 0.269], ["H", 0.1667, 0.1667, 0.269], ["H", 0.3333, 0.5, 0.269], ["H", 0.5, 0.8333, 0.269], ["H", 0.5, 0.3333, 0.269], ["H", 0.6667, 0.6667, 0.269], ["H", 0.8333, 0.0, 0.269], ["H", 0.6667, 0.1667, 0.269], ["H", 0.8333, 0.5, 0.269], ["H", 0.0, 0.8333, 0.269], ["H", 0.0, 0.3333, 0.269], ["Hf", 0.582, 0.3298, 0.7467], ["O", 0.8458, 0.6795, 0.6632], ["O", 0.8486, 0.2559, 0.8413], ["O", 0.1561, 0.8567, 0.6642], ["O", 0.1748, 0.9871, 0.7153], ["Hf", 0.3171, 0.4545, 0.7027], ["O", 0.7182, 0.9704, 0.7796], ["O", 0.8521, 0.6935, 0.9615], ["O", 0.1049, 0.3357, 0.8604], ["Ta", 0.8137, 0.8496, 0.759], ["O", 0.9758, 0.3275, 0.9099], ["O", 0.375, 0.2246, 0.7707], ["O", 0.3454, 0.8587, 0.7136], ["O", 0.688, 0.1536, 0.907], ["Ta", 0.96, 0.4736, 0.7057], ["O", 0.3781, 0.9448, 0.9033], ["O", 0.896, 0.7452, 0.7705], ["O", 0.9556, 0.9886, 0.7906], ["O", 0.5037, 0.4405, 0.7207], ["O", 0.8181, 0.718, 0.8984], ["O", 0.9316, 0.9925, 0.7263], ["O", 0.0345, 0.6727, 0.7167], ["O", 0.6683, 0.3769, 0.6633], ["Hf", 0.4939, 0.8194, 0.6912], ["O", 0.2868, 0.0114, 0.8242], ["O", 0.818, 0.1671, 0.9615], ["O", 0.8709, 0.0046, 0.914], ["O", 0.9842, 0.4881, 0.664], ["Ta", 0.9852, 0.4239, 0.8626], ["Hf", 0.0675, 0.9846, 0.8283], ["Ta", 0.3383, 0.0254, 0.6929], ["Ta", 0.1594, 0.4583, 0.9357], ["O", 0.2949, 0.6183, 0.9617], ["Hf", 0.8635, 0.1168, 0.8126], ["O", 0.8481, 0.4874, 0.842], ["Ta", 0.5504, 0.8264, 0.8041], ["O", 0.1568, 0.0786, 0.8698], ["O", 0.1829, 0.3476, 0.6663], ["Hf", 0.5604, 0.5327, 0.8096], ["O", 0.7802, 0.7279, 0.7177], ["Hf", 0.048, 0.1711, 0.8879], ["O", 0.4732, 0.9801, 0.6636], ["Hf", 0.9872, 0.8439, 0.6963], ["O", 0.5106, 0.5422, 0.8951], ["O", 0.767, 0.44, 0.7199], ["Hf", 0.4458, 0.3775, 0.9246], ["O", 0.3401, 0.1587, 0.6629], ["Hf", 0.2342, 0.6994, 0.7452], ["O", 0.6255, 0.7136, 0.7791], ["Hf", 0.5435, 0.0001, 0.8692], ["Ta", 0.3974, 0.062, 0.7846], ["O", 0.3707, 0.1824, 0.9033], ["O", 0.3548, 0.7147, 0.7844], ["O", 0.4826, 0.1632, 0.7164], ["O", 0.2289, 0.3282, 0.9139], ["Hf", 0.37, 0.1952, 0.8554], ["Ta", 0.2149, 0.2889, 0.7785], ["O", 0.6862, 0.3343, 0.963], ["Ta", 0.9003, 0.8481, 0.9317], ["O", 0.6639, 0.9606, 0.8371], ["O", 0.4144, 0.6582, 0.7221], ["Hf", 0.7328, 0.5386, 0.8729], ["Ta", 0.8565, 0.0908, 0.6999], ["O", 0.8934, 0.491, 0.896], ["O", 0.5896, 0.1744, 0.7714], ["O", 0.1568, 0.3281, 0.9658], ["O", 0.5684, 0.8511, 0.8993], ["O", 0.4928, 0.4859, 0.9631], ["O", 0.2038, 0.8574, 0.9629], ["O", 0.3592, 0.4642, 0.79], ["O", 0.5156, 0.4023, 0.8463], ["O", 0.0344, 0.2712, 0.7885], ["O", 0.5313, 0.161, 0.8534], ["O", 0.3787, 0.8059, 0.853], ["O", 0.6797, 0.4694, 0.7836], ["O", 0.9023, 0.267, 0.7172], ["O", 0.2456, 0.5804, 0.9011], ["O", 0.1424, 0.5073, 0.721], ["O", 0.8297, 0.1554, 0.6619], ["O", 0.2196, 0.1948, 0.8173], ["O", 0.6441, 0.3904, 0.91], ["Hf", 0.8916, 0.6023, 0.8024], ["O", 0.6741, 0.9793, 0.7147], ["O", 0.5048, 0.6683, 0.8339], ["Ta", 0.2851, 0.999, 0.9304], ["O", 0.1265, 0.5807, 0.8409], ["O", 0.4962, 0.5101, 0.6647], ["O", 0.9346, 0.0497, 0.8478], ["O", 0.7518, 0.6526, 0.8317], ["Hf", 0.2301, 0.7659, 0.8168], ["Hf", 0.6751, 0.9873, 0.9357], ["O", 0.6926, 0.8395, 0.9614], ["O", 0.0737, 0.6209, 0.7818], ["O", 0.9924, 0.4724, 0.9589], ["Hf", 0.4321, 0.6661, 0.8787], ["O", 0.6559, 0.836, 0.6632], ["O", 0.047, 0.7836, 0.8253], ["O", 0.217, 0.3073, 0.735], ["O", 0.0039, 0.9923, 0.9642], ["O", 0.3412, 0.6629, 0.6637], ["O", 0.5157, 0.9928, 0.9613], ["Hf", 0.6697, 0.5326, 0.6903], ["O", 0.4672, 0.9518, 0.8058], ["Ta", 0.7909, 0.3391, 0.9272], ["O", 0.9731, 0.9915, 0.6662], ["O", 0.0907, 0.915, 0.9163], ["O", 0.2563, 0.8898, 0.7679], ["O", 0.3485, 0.1647, 0.9612]]}, "definitions": "The barrier for holes is the channel's valence edge less the insulator's, and that for electrons is the insulator's conduction edge less the channel's. By our own rule, the glass's valence edge passes over one filled level for every 20 anions, which in oxides usually puts it 0.2 to 0.7 eV under the highest, and with nitrogen can put it further. Its conduction edge passes over up to as many empty levels that are spread over fewer than ten atoms.", "run_times": ["r²SCAN and HSE06 on the channel's crystal (8 atoms): 8 s on 16 vCPUs (Intel Xeon).", "melt, quench and vibrations of the glass with PET-MAD, 6 runs (96 atoms): 2,324 to 2,488 s each on 4 vCPUs (AMD EPYC).", "r²SCAN relaxation of the glass in the DFT code, 6 runs (96 atoms): 133 to 468 s each on 16 vCPUs (AMD EPYC, Intel Xeon).", "levels of the glass in the DFT code, once with HSE06 and twice with dielectric-dependent PBE0, 6 runs (96 atoms): 323 to 641 s each on 16 vCPUs (AMD EPYC, Intel Xeon).", "melt and quench of the insulator on the channel with PET-MAD, 10 runs (276 atoms): 741 to 1,582 s each on 16 vCPUs (AMD EPYC, Intel Xeon).", "r²SCAN relaxation of the stack in the DFT code, 10 runs (372 atoms): 220 to 579 s each on 16 vCPUs (AMD EPYC, Intel Xeon)."]}